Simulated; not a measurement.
{"formula": "SrAuSi3", "space_group": "I4mm", "property": "surface energy and work function", "of": {"face": "(0 0 1)", "terminations": ["half a plane of Sr, with Si at 1.19 Å beneath it as cut", "half a plane of Sr, with Au at 1.34 Å beneath it as cut"]}, "method": {"name": "r²SCAN on a slab", "program": "dft", "known_error": "In our r²SCAN tests, work functions were 0.2 eV too low on average and up to 0.7 (37 faces of 16 crystals), and five elements' mean surface energies within 21% of measurement; compounds' are untested."}, "notes": ["The surface stress is rough: in our test on one face of a metal, it went from 0.8 to 1.9 N/m with the mesh and the thickness.", "The cut leaves half of one plane on each side, and a face that ends in a whole plane can have very different values.", "The cut breaks 30.7 Sr–Si (3.27 to 3.38 Å), 10.2 Sr–Au (3.40 Å) and 5.1 Au–Si (2.52 Å) bonds per nm², for the two new faces together.", "The slab's two sides differ, so its energy and stress are their means, and any pair of numbers is in the order of the terminations.", "The slab is bare and stoichiometric. A learned potential (PET-OMat) chose its cut and starting positions, from which r²SCAN relaxed it, with its middle held. A reconstruction may have been missed, and no other thickness was tried.", "The values leave out spin–orbit coupling."], "values": {"mean_surface_energy_J_per_m2": 1.09, "work_function_eV": [2.54, 1.97], "mean_tensile_surface_stress_averaged_over_directions_N_per_m": 0.0, "outer_atoms_move_out_from_slab_middle_A": [{"Sr": -0.22}, {"Sr": -0.29}]}, "structure": {"cell": {"a": 4.42, "c": 9.936}, "sites": [["Sr", "2a", 0, 0, 0], ["Au", "2a", 0, 0, 0.3656], ["Si", "2a", 0, 0, 0.6195], ["Si", "4b", 0, 0.5, 0.2431]], "relaxed_in": "r²SCAN", "starting_structure": "a calculated one from the Materials Project", "slab": {"atoms": 30, "thickness_A": 14.9, "surface_cell": {"a": 6.25, "b": 6.25, "gamma": 90.0}}}, "ground_state": {"method": "r²SCAN", "program": "dft", "energy_above_hull_meV_per_atom": 77, "magnetic_order": "none"}, "notes_on_the_results": {"notes": ["Another cut of this face gives 1.12 J/m², as the mean of its two sides."]}, "run_times": {"this_property": ["The learned potential PET-OMat, first guess at the structure, which DFT may not use (5 atoms): 13 s on 4 vCPUs (AMD EPYC).", "The learned potential PET-OMat, screening and relaxations of candidate slabs, 3 runs (at most 112 atoms): from 42 s (1 face) to 2.1 min (12 faces) on 16 vCPUs (AMD EPYC), summing to 3.7 min.", "r²SCAN relaxation in a fixed cell, 6 runs (cell with vacuum): from 13 s (15 atoms, 81 k-points, 4 steps) to 2.9 min (40 atoms, 35 k-points, 9 steps) on 16 vCPUs (AMD EPYC), summing to 8.9 min.", "r²SCAN single point, 7 runs: from 30 s (20 atoms, 169 k-points, cell with vacuum) to 2.7 min (40 atoms, 70 k-points, cell with vacuum) on 16 vCPUs (AMD EPYC), summing to 9.0 min.", "r²SCAN single point, 4 runs: from 32 s (15 atoms, 169 k-points, cell with vacuum) to 68 s (5 atoms, 2,873 k-points) on 4 vCPUs (AMD EPYC), summing to 3.3 min.", "Together these used 6.0 vCPU-hours.", "These runs were for 6 cuts of its faces together."]}}